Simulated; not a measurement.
{"formula": "Fe5Ga3Sn2", "space_group": "Cmcm", "property": "magnetocrystalline anisotropy and orbital moments", "method": {"name": "r²SCAN with spin–orbit coupling, in the projected form, by second variation, summed by tetrahedra, without the spins' canting", "program": "dft", "known_error": "On 20 ferromagnetic metals in our tests, given their measured structures and orders, it had the measured easy direction for 16 and the anisotropy constant within a factor of two for 10, but another order can reverse its sign. r²SCAN has no unique form for spins that can tilt. On 60 random magnets with small cells, in the DFT code but with smearing, older PAW data and coarser k-meshes, the spin–orbit part in its multicollinear form, which we trust less, differed from the projected form's by a median of 21%, and had the other sign for 6."}, "notes": ["The anisotropy field is 2K/M, the magnetic hardness is √(K/μ₀M²), and the bound on the energy product is for a coercivity as large as that field.", "The anisotropy is for 0 K, and includes the dipolar energy. We haven't tested the orbital moments against measurements.", "An element's sites are numbered as they come in the structure.", "The remaining notes are on the crystal's structure and ground state.", "r²SCAN puts the magnetic metals Cr, Fe and Co too low in energy beside many of their compounds, so one that has been made can seem unstable, most of all where that element is among its competing phases. r²SCAN puts grey tin, the reference for Sn, about 0.1 eV per atom too far below white tin, the metal (against the real difference in Mehl et al., arXiv:2010.07168). So a metal's formation energy can be about 0.1 eV too high for each Sn atom, as our fit to measured intermetallics also finds, with a wide scatter. That changes its energy above the hull only where elemental Sn is a competing phase.", "r²SCAN can give a metal moments that are too large, or that the real one lacks, and can choose the wrong order."], "structure": {"cell": {"a": 4.272, "b": 12.215, "c": 11.739}, "sites": [["Fe", "4c", 0, 0.3354, 0.25], ["Fe", "8f", 0, 0.1523, 0.1324], ["Fe", "8f", 0, 0.4754, 0.6112], ["Ga", "4a", 0, 0, 0], ["Ga", "8f", 0, 0.3224, 0.0245], ["Sn", "4c", 0, 0.7084, 0.25], ["Sn", "4c", 0, 0.9629, 0.25]], "relaxed_in": "r²SCAN", "starting_structure": "a guess, made by putting other elements into another crystal's structure, and relaxing or resizing it with learned potentials"}, "values": {"anisotropy_constant_MJ_per_m3": 0.26, "anisotropy_energy_meV_per_magnetic_atom": 0.049, "easy_axis": "c", "hard_axis": "b", "direction_is_clear_of_the_k_point_error": true, "anisotropy_field_T": 0.72, "magnetic_hardness_parameter": 0.63, "bound_on_the_energy_product_kJ_per_m3": 160, "spin_magnetisation_T": 0.9, "orbital_moments_μB": {"spins along c": {"Fe1": 0.066, "Fe2": 0.064, "Fe3": 0.066, "Ga1": -0.004, "Ga2": -0.003, "Sn1": -0.002, "Sn2": -0.002}, "spins along a": {"Fe1": 0.066, "Fe2": 0.066, "Fe3": 0.064, "Ga1": -0.001, "Ga2": -0.005, "Sn1": 0.0, "Sn2": -0.001}}}, "ground_state": {"method": "r²SCAN", "program": "dft", "energy_above_hull_meV_per_atom": 130, "magnetic_order": "ferromagnetic"}, "notes_on_the_results": {"notes": ["Spin–orbit coupling is added to the collinear state by second variation. In r²SCAN the spin moments within atomic spheres are Fe1 2.62, Fe2 2.43, Fe3 2.61, Ga1 −0.07, Ga2 −0.08, Sn1 −0.08, Sn2 −0.08 μB.", "The easiest direction is c. Spins along a cost 0.049 meV per magnetic atom more, and along b, the hardest, 0.084. The barrier between the first two is K = 0.255 MJ/m³, to within about 0.023 from the k-points and how they are summed.", "In meV per magnetic atom, the energy along a less that along c is made of +0.043 from spin–orbit coupling in second variation with smearing, +0.001 from removing the smearing and +0.005 from the dipolar fields between the atoms (without a sample's shape). Half the change in each element's spin–orbit energy is Fe +0.023, Ga +0.005, Sn +0.017. That splits what two elements cause together equally between them, and would add up to the first part if second order were exact.", "Orbital moments are means over a site's atoms, projected on orthogonalised (Löwdin) atomic orbitals, in second variation, and positive where parallel to the atom's spin.", "The dipolar part is summed over the spin density of the run without spin–orbit coupling. It leaves out each atom's field on itself, taking an atom to be all the points that lie nearest to it.", "In its projected form, r²SCAN sees the spin density only along the direction that is being tested, so a tilt of the spins away from that direction has no exchange field. Symmetry lets the spins cant when they lie along some of these directions. The projected form leaves out the energy of that canting, which can exceed the whole anisotropy, and reverse its sign.", "The finest k-mesh has 1,296 points. The directions' energies are summed on it by tetrahedra, which have no smearing but converge more slowly with the k-mesh. The density, the spin and orbital moments and the elements' shares have a Gaussian smearing of 0.1 eV. The PAW data and the cutoff, of 561 eV, are the defaults of the DFT code."]}, "run_times": {"this_property": ["r²SCAN single point (20 atoms, 162 k-points, spin-polarised): 52 s on 8 vCPUs (Intel Xeon).", "NumPy and SciPy, dipolar sum over the spin density: 14 s on 8 vCPUs (Intel Xeon).", "r²SCAN single point with force-theorem magnetic anisotropy, continued from the converged state (20 atoms, 162 k-points, 1,296-point k-mesh for the non-self-consistent bands, spin-polarised): 9.9 min on 8 vCPUs (Intel Xeon).", "Together these used 88 vCPU-minutes."]}}